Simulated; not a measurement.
{"formula": "V6C2N", "space_group": "P-3m1", "property": "Bader charges", "method": {"name": "r²SCAN, with Bader's analysis of the density", "program": "our DFT code", "known_error": "In our tests on over 100 crystals, our DFT code's and VASP's mean charges of an element differed by 0.01 e in the median, and by about 0.3 e at most, in perchlorates, where our DFT code's match a calculation with all the electrons."}, "notes": ["Sites are numbered by element in the order of the structure's list, and are given only where an element's atoms differ by 0.05 e or more.", "A Bader charge is not an oxidation state: in a salt it's usually smaller, and in an alloy it also counts how the atoms share the space.", "Our own script averages the atoms' charges, and gives any maximum of the density on a bond between two like atoms of a non-metal or metalloid to those atoms.", "Electrons between the atoms, as in an electride, count as an atom's unless the density has a maximum there."], "structure": {"cell": {"a": 8.599, "c": 4.475}, "sites": [["V", "6i", 0.1116, 0.8884, 0.2533], ["V", "6i", 0.221, 0.779, 0.7425], ["V", "6i", 0.4466, 0.5534, 0.2569], ["C", "6g", 0.3338, 0, 0], ["N", "1a", 0, 0, 0], ["N", "2d", "1/3", "2/3", 0.5023]], "relaxed_in": "r²SCAN", "starting_structure": "a calculated one from the Alexandria database"}, "values": {"mean_charges_e": {"V": 0.92, "C": -1.86, "N": -1.78}, "charges_of_unlike_sites_e": {"N1": -1.67, "N2": -1.84}, "mean_basin_volumes_Å3": {"V": 10.7, "C": 10.6, "N": 9.9}}, "ground_state": {"method": "r²SCAN", "program": "our DFT code", "energy_above_hull_meV_per_atom": 5, "magnetic_order": "none"}, "run_times": {"this_property": ["Our DFT code, r²SCAN single point with Bader charges (27 atoms, 360 k-points): 21 s on 16 vCPUs (AMD EPYC)."]}}